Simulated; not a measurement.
{"formula": "Zr3Cu4Si2", "space_group": "P-62m", "property": "core-level shift in X-ray photoemission", "of": {"line": "Zr 3d", "reference": "zirconium, in space group 194"}, "method": {"name": "r²SCAN without spin–orbit coupling, with a core electron lifted to the Fermi level on one atom in a supercell of 54 atoms, and the valence electrons relaxed (ΔSCF). Our own script subtracts the reference crystal's result", "program": "VASP 6.6.1", "known_error": "In our tests on 43 lines of metals it missed the measured shifts by 0.3 eV on average, and Pd's and Pt's in intermetallics were about 0.6 too high."}, "notes": ["A positive shift is a higher binding energy than the reference's. The initial-state part is from the level's depth in the ground state, and the screening part is positive where the hole is screened less well than in the reference. Satellites, vibrations and surfaces are left out.", "The level's depth is from the crystal's own cell, and the screening part from two runs of the supercell with the same settings, with the hole and without. There the hole's atom is a species of its own, and the others may have softer PAW files.", "The reference was calculated at its measured structure."], "structure": {"cell": {"a": 6.332, "c": 3.987}, "sites": [["Zr", "3f", 0.4101, 0, 0], ["Cu", "1a", 0, 0, 0], ["Cu", "3g", 0.7539, 0, 0.5], ["Si", "2d", "1/3", "2/3", 0.5]], "relaxed_in": "r²SCAN", "starting_structure": "a measured one from the Crystallography Open Database"}, "values": {"binding_energy_from_the_fermi_level_eV": 179.09, "binding_energy_shift_eV": 0.29, "initial_state_part_eV": 0.2, "screening_part_eV": 0.1, "counted_from": "the Fermi level", "reference_counted_from": "the Fermi level"}, "ground_state": {"method": "r²SCAN", "program": "our DFT code", "energy_above_hull_meV_per_atom": 0, "magnetic_order": "none"}, "run_times": {"this_property": ["VASP, r²SCAN ground state with its core levels, 2 runs: 45 s (2 atoms, 5,733 k-points) and 1.7 min (9 atoms, 832 k-points) on 16 vCPUs (AMD EPYC).", "VASP, r²SCAN ΔSCF core-level binding energy from a ground state and a core-hole run, 2 runs: 9.2 min (36 atoms, 48 k-points) and 15 min (54 atoms, 36 k-points) on 16 vCPUs.", "Together these used 7.1 vCPU-hours.", "Its runs, timed or not, include those on its reference."]}}